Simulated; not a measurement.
{"formula": "YVO4", "space_group": "I4_1/amd", "property": "the gap, split-off energies, and Rashba and valley splittings of an insulator", "method": {"name": "a study of the band edges with spin–orbit coupling, starting from the crystal as relaxed in r²SCAN", "program": "dft", "settings": {"functional": "r2SCAN"}, "run_in": "r²SCAN with spin–orbit coupling", "as_run": ["The DFT code calculated the crystal again in r²SCAN with spin–orbit coupling, self-consistently and with no atom moved."], "in_general": "The DFT code finds the band edges self-consistently with spin–orbit coupling, on the ground state's structure. A Rashba or other linear coefficient is half the slope at which the spins' branches part, from where time reversal joins them. In r²SCAN, split-off energies lie typically 5% under the measurements in Carrier and Wei (arXiv:cond-mat/0403409). One giant Rashba splitting matches Sakano's photoemission (arXiv:1205.3005). The gaps are too narrow. The DFT code gives the levels and spins. Our own scripts take their differences and slopes, and take the crystal field out of a split-off energy by Hopfield's model."}, "notes": ["The DFT code calculated the crystal again in r²SCAN with spin–orbit coupling, self-consistently and with no atom moved.", "The crystal has an inversion, which with time reversal keeps every level twofold, so no band's spins are split."], "structure": {"origin_choice": 2, "cell": {"a": 7.129, "c": 6.284}, "sites": [["Y", "4a", 0, 0.75, 0.125], ["V", "4b", 0, 0.25, 0.375], ["O", "16h", 0, 0.066, 0.2014]], "relaxed_in": "r²SCAN", "starting_structure": "a measured one from the Crystallography Open Database"}, "values": {"band_gap_with_spin–orbit_coupling_in_r²SCAN_in_eV": 3.34, "split-off_energy_of_the_valence_edge_in_r²SCAN_in_eV": null, "spin_splitting_at_the_valence_edge_in_r²SCAN_in_meV": 0, "linear_coefficient_of_the_valence_edge's_spin_splitting_in_r²SCAN_in_eV_Å": 0, "share_of_Rashba's_pattern_in_the_valence_edge's_spins_in_r²SCAN_in_%": 0, "share_of_the_valence_edge's_spins_on_one_axis_in_r²SCAN_in_%": null, "overall_share_of_the_valence_edge's_spins_on_one_axis_in_r²SCAN_in_%": null, "split-off_energy_of_the_conduction_edge_in_r²SCAN_in_eV": null, "spin_splitting_at_the_conduction_edge_in_r²SCAN_in_meV": 0, "linear_coefficient_of_the_conduction_edge's_spin_splitting_in_r²SCAN_in_eV_Å": 0, "share_of_Rashba's_pattern_in_the_conduction_edge's_spins_in_r²SCAN_in_%": 0, "share_of_the_conduction_edge's_spins_on_one_axis_in_r²SCAN_in_%": null, "overall_share_of_the_conduction_edge's_spins_on_one_axis_in_r²SCAN_in_%": null, "valley_splitting_of_the_valence_edge_in_r²SCAN_in_meV": 0}, "notes_on_the_results": {"notes": ["Band gap with the coupling: 3.34 eV, direct, at Γ, against 3.34 eV without it.", "Without the coupling, neither edge is a threefold level that lies clear of the other bands, so no split-off energy is given."]}, "run_times": {"this_calculation": ["r²SCAN+SOC single point with band energies (12 atoms, 4×4×4 k-mesh, with a search for the band edges over many further k-points): 25 s on 16 vCPUs (AMD EPYC)."]}}